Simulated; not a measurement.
{"formula": "K3AcSb2Se6", "space_group": "C2/m", "property": "relaxed structure and formation energy", "method": {"name": "r²SCAN+rVV10", "program": "dft", "known_error": "On compounds with a large volume per atom in our tests, it missed measured formation enthalpies by 0.06 eV per atom and volumes by 1.7% on average."}, "notes": ["A learned potential took the relaxation's first steps, and DFT finished it. No distortion of lower symmetry was looked for, except any that an order of spins or orbitals brings, so the crystal may be unstable against one.", "The values with spin–orbit coupling rest on a further run, with no atom moved. All the others leave it out.", "The hull is built from a list of measured and predicted phases of these elements, in the same method. Most of those were relaxed by a learned potential and then loosely by DFT, which in a few left the potential's cell as it was.", "A label such as K1 counts that element's sites, in the structure's order.", "The formation energy is relative to bcc K, fcc Ac, rhombohedral Sb and trigonal Se.", "Our list of phases has no other structure of this formula, so none was compared.", "Actinium has no stable isotope, so this crystal is radioactive.", "The gap in r²SCAN+rVV10 is typically 20 to 30% too narrow, by our tests.", "With spin–orbit coupling a gap in r²SCAN+rVV10 is usually too narrow, so it needn't be nearer the real one than the gap without."], "structure": {"cell": {"a": 7.457, "b": 12.929, "c": 8.015, "beta": 108.19}, "sites": [["K", "2a", 0, 0, 0], ["K", "4g", 0, 0.3359, 0], ["Ac", "2d", 0, 0.5, 0.5], ["Sb", "4h", 0, 0.1673, 0.5], ["Se", "4i", 0.2203, 0, 0.714], ["Se", "8j", 0.2473, 0.324, 0.7139]], "relaxed_in": "r²SCAN+rVV10", "before_relaxation": {"source": "a calculated one from the Alexandria database", "space_group": "C2/m", "cell": {"a": 7.546, "b": 13.078, "c": 8.143, "beta": 108.08}, "sites": [["K", "2a", 0, 0, 0], ["K", "4g", 0, 0.3343, 0], ["Ac", "2d", 0, 0.5, 0.5], ["Sb", "4h", 0, 0.167, 0.5], ["Se", "4i", 0.2201, 0, 0.7106], ["Se", "8j", 0.2453, 0.3246, 0.7099]]}}, "values": {"formation_energy_eV_per_atom": -1.216, "energy_above_hull_meV_per_atom": 25, "cohesive_energy_eV_per_atom": 3.58, "band_gap_eV": 1.96, "gap_is_direct": false, "least_direct_gap_eV": 2.01, "density_g_per_cm3": 4.8, "volume_Å3_per_atom": 30.59, "magnetic_order": "none", "formation_energy_with_spin_orbit_eV_per_atom": -1.21, "band_gap_with_spin_orbit_eV": 1.86, "least_direct_gap_with_spin_orbit_eV": 1.92, "dimensions_of_bonding": 3, "is_polar": false, "nearest_neighbours_Å": {"Sb–Se": 2.91, "Ac–Se": 3.09, "K–Se": 3.21}, "neighbours": {"K1": "6 Se (2 at 3.21 and 4 at 3.36 Å) [KSe₆ octahedron, angles 79 to 101°]", "K2": "6 Se (2 at 3.22, 2 at 3.33 and 2 at 3.36 Å) [KSe₆ octahedron, angles 79 to 101°]", "Ac": "6 Se at 3.09 Å [AcSe₆ octahedron, angles 85 to 95°]", "Sb": "6 Se (2 at 2.91, 2 at 2.92 and 2 at 2.93 Å) [SbSe₆ octahedron, angles 85 to 92°]", "Se1": "2 Sb at 2.93 Å, 1 Ac at 3.09 Å and 3 K (1 at 3.21 and 2 at 3.33 Å)", "Se2": "2 Sb at 2.91 and 2.92 Å, 1 Ac at 3.09 Å and 3 K (1 at 3.22 and 2 at 3.36 Å)"}, "lowest_mixture_of_other_formulas": [{"formula": "KSbSe2", "space_group": "P-1", "share_of_atoms": 0.533, "formation_energy_eV_per_atom": -0.814, "structure_is_from": "the Materials Project"}, {"formula": "KAc5Se8", "space_group": "I-4", "share_of_atoms": 0.233, "formation_energy_eV_per_atom": -2.332, "structure_is_from": "Alexandria"}, {"formula": "K3SbSe3", "space_group": "P2_13", "share_of_atoms": 0.233, "formation_energy_eV_per_atom": -1.13, "structure_is_from": "the Materials Project"}], "energy_above_that_mixture_meV_per_atom": 25}, "notes_on_the_results": {"notes": ["Through its 6 Se, Ac shares edges with 6 Sb. Through its 6 Se, Sb shares edges with 3 Ac and 3 Sb. That count leaves out K.", "No moments survive from a start with parallel spins.", "The band gap is indirect, from the zone-boundary point k = (0, 1, 0) to the zone-boundary point k = (0, 0, 0.5). The least direct gap lies at the zone-boundary point k = (0, 0, 0.5). Here k is in the reciprocal axes of the conventional cell."]}, "run_times": {"relaxation_and_ground_state": ["The learned potential PET-MAD, first guess at the structure, which DFT may not use (12 atoms): 8 s on 4 vCPUs (AMD EPYC).", "r²SCAN+rVV10 single point, 2 runs (12 atoms, 3×3×3 k-mesh): 38 s and 99 s (spin-polarised) on 4 vCPUs (Intel Xeon).", "r²SCAN+rVV10 single point (12 atoms, 108 k-points): 9 s on 16 vCPUs (AMD EPYC).", "r²SCAN+rVV10 relaxation (12 atoms, 3×3×3 k-mesh, 5 steps): 80 s on 16 vCPUs (Intel Xeon).", "r²SCAN+rVV10 single point with band energies, 3 runs (12 atoms, 3×3×3 k-mesh): from 21 s (bands at 36 k-points) to 26 s (bands at 27 k-points) on 16 vCPUs (Intel Xeon), summing to 72 s.", "r²SCAN+rVV10+SOC single point with band energies, 2 runs (12 atoms, 3×3×3 k-mesh): 96 s (bands at 11 k-points) and 14 min (with a search for the band edges over many further k-points) on 16 vCPUs (Intel Xeon).", "Together these used 5.1 vCPU-hours."]}}